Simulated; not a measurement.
{"formula": "Y2Pd4P3", "space_group": "I-4m2", "property": "relaxed structure and formation energy", "method": {"name": "r²SCAN", "program": "dft", "known_error": "On compounds other than oxides and halides in our tests, it missed measured formation enthalpies by 0.06 eV per atom and volumes by 1.6% on average. Its competing phases and elements may have used any of our builds. Put on one zero, their energies agreed within 0.13 meV per atom in nine of ten, but about one magnetic run in fifty ended in another state."}, "notes": ["A learned potential took the relaxation's first steps, and DFT finished it. No distortion of lower symmetry was looked for, except any that an order of spins or orbitals brings, so the crystal may be unstable against one.", "The hull is built from a list of measured and predicted phases of these elements, in the same method. Most of those were relaxed by a learned potential and then loosely by DFT, which in a few left the potential's cell as it was.", "In our tests the cohesive energies of 22 transition metals missed by 0.4 eV per atom on average, and a compound carries its elements' errors in proportion.", "The states at the Fermi level are averaged over about 0.1 eV.", "A label such as Pd1 counts that element's sites, in the structure's order.", "The formation energy is relative to hcp Y (ferromagnetic in r²SCAN, unlike the real metal; the moments lower that metal by about 40 meV per Y atom), fcc Pd (ferromagnetic in r²SCAN, unlike the real metal; the moments lower that metal by about 10 meV per Pd atom) and black P (measured enthalpies usually start from red P or else from white P, which lies higher).", "Our list of phases has no other structure of this formula, so none was compared."], "structure": {"cell": {"a": 4.081, "c": 19.013}, "sites": [["Y", "4e", 0, 0, 0.1279], ["Pd", "4e", 0, 0, 0.3026], ["Pd", "4f", 0, 0.5, 0.0016], ["P", "2c", 0, 0.5, 0.25], ["P", "4e", 0, 0, 0.4245]], "relaxed_in": "r²SCAN", "before_relaxation": {"source": "a calculated one, made by putting other elements into a structure from the Materials Project or the Crystallography Open Database and relaxing it with the learned potential PET-OMat", "space_group": "I-4m2", "cell": {"a": 4.092, "c": 19.09}, "sites": [["Y", "4e", 0, 0, 0.1295], ["Pd", "4e", 0, 0, 0.3037], ["Pd", "4f", 0, 0.5, 0.0003], ["P", "2c", 0, 0.5, 0.25], ["P", "4e", 0, 0, 0.4254]]}}, "values": {"formation_energy_eV_per_atom": -1.118, "energy_above_hull_meV_per_atom": 12, "cohesive_energy_eV_per_atom": 4.98, "band_gap_eV": 0.0, "states_at_fermi_level_per_eV_per_atom": 0.2, "unenhanced_sommerfeld_coefficient_mJ_per_K2_per_mol_of_atoms": 0.48, "density_g_per_cm3": 7.3, "volume_Å3_per_atom": 17.59, "magnetic_order": "none", "dimensions_of_bonding": 3, "is_polar": false, "nearest_neighbours_Å": {"Pd–P": 2.27, "Y–P": 3.05}, "neighbours": {"Y": "6 P (4 at 3.05 and 2 at 3.09 Å) and 9 Pd at 3.15 to 3.32 Å [YP₆ trigonal prism]", "Pd1": "3 P (2 at 2.27 and 1 at 2.32 Å) and 5 Y (4 at 3.17 and 1 at 3.32 Å) [PdP₃ trigonal plane]", "Pd2": "4 P (2 at 2.48 and 2 at 2.51 Å), 4 Pd at 2.89 Å and 4 Y (2 at 3.15 and 2 at 3.20 Å)", "P1": "4 Pd at 2.27 Å and 4 Y at 3.09 Å [distorted PPd₄Y₄ triangular dodecahedron]", "P2": "5 Pd (1 at 2.32, 2 at 2.48 and 2 at 2.51 Å) and 4 Y at 3.05 Å"}, "lowest_mixture_of_other_formulas": [{"formula": "YPd4P2", "space_group": "Pnma", "share_of_atoms": 0.778, "formation_energy_eV_per_atom": -0.917, "structure_is_by_analogy": true}, {"formula": "YP", "space_group": "Fm-3m", "share_of_atoms": 0.222, "formation_energy_eV_per_atom": -1.872, "structure_is_from": "the Materials Project"}], "energy_above_that_mixture_meV_per_atom": 12}, "notes_on_the_results": {"notes": ["Through its 6 P, Y shares faces with 2 Y, edges with 2 Y and 9 Pd, and corners with 8 Y (Y–P–Y 124 to 142°) and 10 Pd. Through its 3 P, Pd1 shares edges with 5 Y, and corners with 2 Y and 10 Pd (Pd–P–Pd 101 to 128°). Through its 4 P, Pd2 shares edges with 4 Y and 6 Pd, and corners with 8 Y and 4 Pd (Pd–P–Pd 125 to 126°).", "No lower state came from starting with parallel spins."]}, "run_times": {"relaxation_and_ground_state": ["r²SCAN single point, 5 runs (9 atoms): from 11 s (64 k-points, spin-polarised) to 24 s (576 k-points) on 4 vCPUs (AMD EPYC), summing to 85 s.", "r²SCAN relaxation (9 atoms, 243 k-points, 5 steps): 26 s on 4 vCPUs (AMD EPYC).", "r²SCAN single point with band energies (9 atoms, 288 k-points, bands at 157 k-points): 16 s on 16 vCPUs (AMD EPYC).", "Together these used 12 vCPU-minutes."]}}